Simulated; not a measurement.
{"formula": "Cr3NiRh12", "space_group": "P4/mmm", "property": "magnetic moments under pressure", "method": {"name": "r²SCAN, from cells of slightly less and more volume with the shape and atoms relaxed, at 0 K", "program": "dft", "known_error": "In our tests of r²SCAN on three strongly magnetic metals, the net moment's fall with pressure was within 12% of the measured one in two of them, but three times too small in YFe₂, and in 29 crystals whose d ln m/d ln V was 1 or more, another meta-GGA found no magnetic order in half, and typically differed by a factor of two in the rest."}, "notes": ["The remaining notes are on the crystal's structure and ground state.", "r²SCAN puts the magnetic metals Cr, Fe and Co too low in energy beside many of their compounds, so one that has been made can seem unstable, most of all where that element is among its competing phases.", "r²SCAN can give a metal moments that are too large, or that the real one lacks, and can choose the wrong order."], "caution": "The crystal's structure or ground state is in some doubt; see the notes after the results.", "structure": {"cell": {"a": 3.774, "c": 15.1}, "sites": [["Cr", "1a", 0, 0, 0], ["Cr", "2g", 0, 0, 0.2521], ["Ni", "1b", 0, 0, 0.5], ["Rh", "1c", 0.5, 0.5, 0], ["Rh", "1d", 0.5, 0.5, 0.5], ["Rh", "2h", 0.5, 0.5, 0.2509], ["Rh", "4i", 0, 0.5, 0.1256], ["Rh", "4i", 0, 0.5, 0.3763]], "relaxed_in": "r²SCAN", "starting_structure": "a calculated one from the Alexandria database"}, "values": {"log_moment_slope_with_log_volume": 1.46, "hydrostatic_bulk_modulus_GPa": 240}, "ground_state": {"method": "r²SCAN", "program": "dft", "energy_above_hull_meV_per_atom": 7, "magnetic_order": "antiferromagnetic", "kind_of_order_is_decided_in_this_method": false}, "notes_on_the_results": {"notes": ["With 2% less and more volume (steps of 0.02 in ln V), and the shape and atoms relaxed, in the same magnetic order, the pressure changes by +5.04 and −4.56 GPa, which is a bulk modulus of 240 GPa. Each 1% of volume changes a by 0.34% and c by 0.33%.", "The integral of the spin density's size, which is 0.74 μB per atom, changes by −2.99% when squeezed and by +2.85% when stretched, so d ln m/d ln V is 1.46.", "The remaining notes are on the crystal's structure and ground state.", "The magnetic order is undecided, since the lowest states are too close to rank with confidence."]}, "run_times": {"this_property": ["r²SCAN relaxation in a fixed cell, 5 runs (32 atoms, 196 k-points, spin-polarised): from 79 s (2 steps) to 2.0 min (3 steps) on 16 vCPUs (Intel Xeon), summing to 8.6 min."]}}